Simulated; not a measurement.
{"formula": "Rb2NaNbOF5", "space_group": "I4mm", "property": "Bader charges", "method": {"name": "r²SCAN, with Bader's analysis of the density", "program": "our DFT code", "known_error": "In our tests on over 100 crystals, our DFT code's and VASP's mean charges of an element differed by 0.01 e in the median, and by about 0.3 e at most, in perchlorates, where our DFT code's match a calculation with all the electrons."}, "notes": ["A Bader charge is not an oxidation state: in a salt it's usually smaller, and in an alloy it also counts how the atoms share the space.", "Our own script averages the atoms' charges, and gives any maximum of the density on a bond between two like atoms of a non-metal or metalloid to those atoms.", "The remaining notes are on the crystal's structure and ground state.", "r²SCAN can choose the wrong magnetic order, or give one to a crystal that really has none."], "caution": "The crystal's structure or ground state is in some doubt; see the notes after the results.", "structure": {"cell": {"a": 6.135, "c": 8.543}, "sites": [["Rb", "4b", 0, 0.5, 0], ["Na", "2a", 0, 0, 0.2457], ["Nb", "2a", 0, 0, 0.765], ["O", "2a", 0, 0, 0.9728], ["F", "2a", 0, 0, 0.5152], ["F", "8c", 0.2377, 0.2377, 0.7389]], "relaxed_in": "r²SCAN", "starting_structure": "a calculated one from the Open Quantum Materials Database"}, "values": {"mean_charges_e": {"Rb": 0.9, "Na": 0.9, "Nb": 2.52, "O": -1.15, "F": -0.81}, "mean_basin_volumes_Å3": {"Rb": 24.3, "Na": 7.9, "Nb": 10.7, "O": 16.7, "F": 15.4}}, "ground_state": {"method": "r²SCAN", "program": "our DFT code", "energy_above_hull_meV_per_atom": 5, "magnetic_order": "antiferromagnetic", "kind_of_order_is_decided_in_this_method": false}, "notes_on_the_results": {"notes": ["The remaining notes are on the crystal's structure and ground state.", "The magnetic order is undecided, since the lowest states are too close to rank with confidence.", "The gap depends on the order: in r²SCAN and on the same k-points, another state, with a net moment of 1.0 μB per formula unit, has a gap that is 0.06 eV narrower.", "Without a U, the gap in r²SCAN of a compound with moments on an open d shell can be several times too narrow."]}, "run_times": {"this_property": ["Our DFT code, r²SCAN single point with Bader charges (20 atoms, 108 k-points, spin-polarised): 68 s on 16 vCPUs (Intel Xeon)."]}}